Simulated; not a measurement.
{"formula": "Bi2FeO(SeO3)2Cl3", "space_group": "P2_1/m", "property": "band gap and magnetic moments under pressure", "method": {"name": "r²SCAN+U+rVV10 (U = 2.5 eV on Fe), from cells of slightly less and more volume with the shape and atoms relaxed, at 0 K", "program": "dft", "known_error": "In our tests of r²SCAN on nine mostly stiff crystals without moments, the gap's dE/d ln V was on average 1.0 eV from the measured one and its dE/dP 7 meV per GPa, though a soft crystal's error per GPa can be many times that, and those tests say nothing of a magnet's slopes."}, "notes": ["Its molecules, chains or layers are only weakly bound to one another, so the modulus, and any slope per GPa, is rough.", "The slopes leave out spin–orbit coupling, which can change them.", "The remaining notes are on the crystal's structure and ground state.", "In our tests on oxides, the gap in r²SCAN with a U missed measured ones by 0.5 eV on average, and was about as often too wide as too narrow.", "r²SCAN+U+rVV10 can choose the wrong magnetic order, or give one to a crystal that really has none."], "caution": "Some of these results are doubtful; see the notes after them.", "values": {"gap_slope_with_pressure_meV_per_GPa": -10.6, "gap_slope_with_log_volume_eV": 0.48, "least_direct_gap_slope_with_log_volume_eV": 0.39, "log_moment_slope_with_log_volume": 0.02, "hydrostatic_bulk_modulus_GPa": 45.3}, "structure": {"cell": {"a": 8.518, "b": 7.123, "c": 8.599, "beta": 107.11}, "sites": [["Bi", "2e", 0.2176, 0.25, 0.7717], ["Bi", "2e", 0.3083, 0.25, 0.2605], ["Fe", "2a", 0, 0, 0], ["Se", "2e", 0.7584, 0.25, 0.6781], ["Se", "2e", 0.8935, 0.25, 0.2889], ["Cl", "2e", 0.48, 0.25, 0.0275], ["Cl", "4f", 0.3824, 0.0142, 0.6182], ["O", "2e", 0.099, 0.25, 0.3759], ["O", "2e", 0.1059, 0.25, 0.0187], ["O", "2e", 0.934, 0.25, 0.6288], ["O", "4f", 0.1294, 0.5616, 0.8436], ["O", "4f", 0.2068, 0.562, 0.185]], "relaxed_in": "r²SCAN+U+rVV10 (U = 2.5 eV on Fe)", "starting_structure": "a measured one from the Crystallography Open Database"}, "ground_state": {"method": "r²SCAN+U+rVV10", "program": "dft", "energy_above_hull_meV_per_atom": 0, "band_gap_eV": 2.31, "band_gap_with_spin_orbit_eV": 2.21, "magnetic_order": "antiferromagnetic"}, "notes_on_the_results": {"notes": ["With 2% less and more volume (steps of 0.02 in ln V), and the shape and atoms relaxed, in the same magnetic order, the pressure changes by +1.01 and −0.80 GPa, which is a bulk modulus of 45.3 GPa. Each 1% of volume changes a by 0.40%, b by 0.13% and c by 0.40%, and the angles too.", "The r²SCAN+U+rVV10 gap changes by −8 meV when squeezed and by +11 meV when stretched, so dE/d ln V is 0.48 eV and dE/dP is −10.6 meV per GPa.", "The least direct gap changes by −6 meV when squeezed and by +9 meV when stretched, so its dE/d ln V is 0.39 eV and its dE/dP is −8.6 meV per GPa.", "The integral of the spin density's size, which is 0.32 μB per atom, changes by −0.05% when squeezed and by +0.04% when stretched, so d ln m/d ln V is 0.02.", "A slope of under 1 eV in the volume is within the method's error, so even its sign is unsure."]}, "run_times": {"this_property": ["r²SCAN+U+rVV10 relaxation in a fixed cell, 7 runs (30 atoms, 90 k-points, spin-polarised): from 78 s (1 step) to 3.8 min (8 steps) on 16 vCPUs, summing to 20 min.", "r²SCAN+U+rVV10 single point with band energies, 3 runs (30 atoms, 90 k-points, bands at 57 k-points, spin-polarised): 53 to 84 s each on 16 vCPUs (AMD EPYC), summing to 3.5 min.", "Together these used 6.2 vCPU-hours."]}}